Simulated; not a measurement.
{"property": "adsorption energy", "adsorbate": "AlCl3", "adsorbate_name": "aluminium trichloride", "adsorbate_formula": "AlCl3", "surface": "bare Cu(111)", "series": ["Adsorption of the methylaluminium chlorides on bare Cu(111), changing the number of Cl", "Adsorption of compounds of Al on bare Cu(111), changing the ligands", "Adsorption of the compounds MCl3 on bare Cu(111), changing the central atom M", "Adsorption of AlCl3 on the close-packed faces of bare metals, changing the metal", "Adsorption of AlCl3 on bare Cu, changing the face", "Adsorption of AlCl3 on the metals, nitrides and oxides that meet in selective deposition, changing the surface"], "definition": "The energy of the slab with one adsorbate, less those of the relaxed clean slab and the free adsorbate, so that a negative one means binding. It has no zero-point, thermal or spin–orbit term.", "method": "Plane-wave PAW DFT, with a dipole correction and Gaussian smearing of 0.2 eV, extrapolated to none. r²SCAN+rVV10 relaxed the slabs at a cutoff of 570 eV with a shifted 2×2 mesh, and their energies are single points with a shifted 4×4 mesh. rev-vdW-DF2 and vdW-DF2 each relaxed the lowest structure and its references again, with no search of its own (so a looser form may be lower in it) and with the slab scaled to its own lattice, at 510 eV (570 for vdW-DF2). The free adsorbate is in a box, at Γ with 0.01 eV of smearing. The DFT code's cutoffs are the middle of a smooth edge, and its single points have its search for lower electronic states. The slab's runs have no spin.", "slab": "The slab was cut from the bulk crystal, with 4 atomic layers. The lowest 2 are held at the bulk's places. Its cell has 64 Cu, and one adsorbate on one side, which is 1.14 per nm².", "search": "The learned potential PET-MAD with D3 and another learned potential proposed poses from 208 starts and 72 further moves. DFT took a few steps in 10 trials, and went on to relax 4. The search was for the whole molecule, and didn't look for its reactions, whose products may lie much lower. Starts were put in contact, so a barrier may lie between the gas and a structure here.", "known_errors": "Against 16 measured energies of NH₃ and small organic molecules on Cu, Ag, Au and Pt, r²SCAN+rVV10 failed our check. It missed them by 0.22 eV on average (31% of their mean), always binding too strongly, and changes between like cases by 0.22 eV (42%). The other methods' errors in the energies were 11% in rev-vdW-DF2, 34% in vdW-DF2 and 55% in RPBE (4 cases). None of those adsorbates had Al or Cl. Against the RPA on its own structures, on Cu, Ru, Mo and TiN, r²SCAN+rVV10 bound molecules more strongly by 0.42 eV on average (44%, in 38 cases), and atoms and radicals by 0.45 eV (12%, in 17). rev-vdW-DF2 did so by 21% and 13%. In 70 random cases, two searches that were at least as thorough as this one differed by over 0.05 eV in five (by up to 1.2 eV, or about 50%), and in a sixth only one of them found a minimum with the molecule whole. So a lower structure is missed in a few per cent or more. In 25 cases, 1.3 to 2 times the area moved the energy by 0.02 eV on average (1%), and 0.19 at most. On ten metallic faces two more held layers moved CO's and O's energies by 0.06 eV on average (2%), and by 0.13 at most.", "notes": ["The energies count from a single molecule, but its vapour can be largely dimers or larger clusters, from which it would bind less strongly."], "adsorption_energy_eV": {"r²SCAN+rVV10": -1.62, "rev-vdW-DF2": -1.29, "vdW-DF2": -0.71}, "agreement": "The 3 functionals agree on the sign. They span 0.91 eV, or 56% of r²SCAN+rVV10's value.", "the_same_from_half_of_Al2Cl6_eV": {"r²SCAN+rVV10": -0.9, "rev-vdW-DF2": -0.66, "vdW-DF2": -0.22}, "log10_of_the_desorption_rate_per_s": {"about": "Only an estimate, which takes the binding energy for the barrier. Its prefactor of 1e16 per second is assumed, and could be off by two or three powers of ten. Each 0.1 eV of error in the energy is about another, and r²SCAN+rVV10 mostly binds too strongly, so the true rate is probably higher, and may lie outside the range. A reaction may come first.", "150 °C": {"r²SCAN+rVV10": -3, "range_over_the_functionals": [-3, 8]}, "300 °C": {"r²SCAN+rVV10": 2, "range_over_the_functionals": [2, 10]}}, "in_r²SCAN+rVV10": {"geometry": {"about": "A bond here is a distance within 0.4 Å of the sum of two covalent radii, or 0.3 Å with H.", "binding": "Its Al is bonded to 3 Cu of the surface; 2 of its Cl are each bonded to 1 Cu of the surface.", "bonds_to_the_surface": {"adsorbate Al (which had bonds to 3 Cl) to surface Cu": {"ang": [2.46, 2.65, 2.66], "bond_index_ICOBI": [0.34, 0.16, 0.16]}, "adsorbate Cl (which had bonds to 1 Al) to surface Cu": {"ang": [2.52, 2.54], "bond_index_ICOBI": [0.09, 0.09]}}, "height_of_its_lowest_Al_over_the_outermost_Cu_ang": 2.15, "its_most_changed_bonds_free_and_adsorbed_ang": {"Al–Cl": [[2.066, 2.198], [2.066, 2.197], [2.066, 2.113]]}, "angles_free_and_adsorbed_deg": {"at its bonded Al": [[120.0, 120.0, 120.0], [105.2, 112.2, 112.8]]}, "largest_move_in_the_slab_but_for_H_ang": {"Cu": 0.08}, "shortest_distance_to_its_periodic_images_ang": 6.58}, "parts_of_the_energy_eV": {"straining_the_slab": 0.05, "straining_the_adsorbate": 1.0, "joining_the_two_in_those_shapes": -2.67}, "rVV10's_term_within_the_whole_eV": -0.47, "bader_charges_e": {"net_on_the_adsorbate's_atoms": -0.01, "at_its_closest_bonds_before_and_after": {"adsorbate Al (which had bonds to 3 Cl)": [2.44, 2.31], "adsorbate Cl (which had bonds to 1 Al)": [-0.81, -0.76], "surface Cu": [-0.03, -0.42]}}, "dipole_of_the_free_adsorbate_debye": 0.0, "work_function_clean_and_covered_eV": [4.93, 5.46], "d_band_centre_of_the_clean_site_from_the_fermi_level_eV": {"Cu": -2.6}, "vibrations": {"about": "Harmonic and unscaled. The slab is fixed but for atoms bonded to the adsorbate (unless 6.5 or more times as heavy as their partner), so some modes are partly the slab's. The zero-point change is with all of it fixed. The adsorbed list has only modes with over 12% of their kinetic energy on the adsorbate. Modes against the surface are rough, and those under 100 cm⁻¹ aren't listed.", "free_per_cm": [626, 624, 385, 200, 146, 145], "adsorbed_per_cm": [521, 426, 355, 253, 198, 183, 175, 158, 137, 122, 120], "change_of_zero_point_energy_on_adsorption_eV": 0.0}, "structure": {"about": "In Å, from the slab's nearest atom, with z along the outward normal.", "cell_ang": [[10.07, 0.0, 0.0], [-5.035, 8.721, 0.0], [0.0, 0.0, 27.0]], "adsorbate": ["Al 0.97 0.55 2.20", "Cl 1.17 2.70 2.60", "Cl -0.55 -0.36 3.35", "Cl 2.95 -0.31 2.61"], "nearest_atoms_of_the_slab": ["Cu 0.00 0.00 0.00", "Cu 1.25 2.20 0.13", "Cu 2.53 -0.01 0.12", "Cu 0.00 4.38 0.03", "Cu 3.79 -2.19 0.04", "Cu 5.06 0.01 0.04", "Cu 2.53 4.38 0.04", "Cu 1.25 -2.19 0.04", "Cu -1.27 2.18 0.04", "Cu 3.81 2.20 0.03", "Cu -1.26 -2.18 0.05", "Cu -2.51 0.01 0.05"]}}, "as_the_other_functionals_relaxed_it": {"rev-vdW-DF2": {"lattice_longer_by_percent": 1.3, "bond_from_its_Al_to_Cu_ang": 2.5}, "vdW-DF2": {"lattice_longer_by_percent": 5.4, "binding": "Its Al is bonded to 3 Cu of the surface, in a hollow with an atom of the next layer beneath it.", "bond_from_its_Al_to_Cu_ang": 2.73}}, "orbital_levels_from_the_vacuum_eV": {"about": "An empty level within 1.2 eV of the vacuum is left out.", "r²SCAN+rVV10": {"free_adsorbate": {"highest_filled": -8.32, "lowest_empty": -1.8}}}, "runs_below": "They are those on the slab with its adsorbate, and any that ran out of memory. The references' had like inputs, and are left out with their warnings. The first steps were stopped after six on purpose, which the DFT code can call a failure.", "run_times": ["relaxations with a learned potential, and not DFT, 2 runs (68 atoms): 2 to 16 s each on one shared H100.", "anneals by molecular dynamics, and relaxations with a learned potential, and not DFT (68 atoms): 40 s on one shared H100.", "search for poses with the learned potential PET-MAD-S 1.6.0 and D3 (68 atoms): 565 s on 16 vCPUs (Intel Xeon).", "r²SCAN+rVV10 first steps from several poses in the DFT code, 3 runs (68 atoms): 318 to 549 s each on 8 vCPUs (AMD EPYC).", "r²SCAN+rVV10 relaxation, 3 runs (68 atoms): 56 to 221 s each on 8 vCPUs (AMD EPYC).", "r²SCAN+rVV10 forces at displaced structures, for vibrations, in the DFT code, 2 runs (68 atoms): 1,853 to 2,063 s each on 8 vCPUs (AMD EPYC).", "r²SCAN+rVV10 single point, 3 runs (68 atoms): 211 to 386 s each on 16 vCPUs (AMD EPYC).", "rev-vdW-DF2 relaxation (68 atoms): 132 s on 8 vCPUs (AMD EPYC).", "rev-vdW-DF2 single point (68 atoms): 46 s on 16 vCPUs (AMD EPYC).", "vdW-DF2 relaxation (68 atoms): 352 s on 8 vCPUs (AMD EPYC).", "vdW-DF2 single point (68 atoms): 56 s on 16 vCPUs (AMD EPYC)."]}